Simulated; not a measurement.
{"formula": "Ag2PO3F", "space_group": "C2/c", "property": "surface energy and band edges", "of": {"face": "(1 1 0)", "termination": "Ag, with O at 0.56 Å, F at 1.14 Å, O at 1.27 Å, P at 1.51 Å, Ag at 1.85 Å, O at 2.29 Å, F at 2.62 Å, AgO at 3.00 Å, P at 3.34 Å, O at 3.72 Å and Ag2O2 at 4.54 Å beneath it as cut"}, "method": {"name": "r²SCAN on a slab", "program": "dft"}, "notes": ["The cut isn't flat, but goes round some atoms.", "The cut breaks 15.0 Ag–O (2.36 to 2.59 Å) bonds per nm², besides 10.0 Ag–F (2.78 to 2.90 Å) contacts, for the two new faces together.", "The slab is bare and stoichiometric. A learned potential (PET-OMat) chose its cut and starting positions, from which r²SCAN relaxed it, with its middle held.", "The remaining notes are on the crystal's structure and ground state.", "r²SCAN puts Cu's and Ag's filled d levels too high, so such a compound's gap is typically 0.8 to 1.5 eV too narrow, and can close."], "caution": "Some of these results are doubtful; see the notes after them.", "structure": {"cell": {"a": 9.35, "b": 5.446, "c": 14.825, "beta": 84.83}, "sites": [["Ag", "4a", 0, 0, 0], ["Ag", "4e", 0, 0.0336, 0.25], ["Ag", "8f", 0.1255, 0.4466, 0.6768], ["P", "8f", 0.1947, 0.4506, 0.883], ["O", "8f", 0.0802, 0.2547, 0.8751], ["O", "8f", 0.1539, 0.1491, 0.1146], ["O", "8f", 0.1839, 0.3364, 0.3176], ["F", "8f", 0.1571, 0.4339, 0.4805]], "relaxed_in": "r²SCAN", "starting_structure": "a measured one from the Crystallography Open Database", "slab": {"atoms": 84, "thickness_A": 14.1, "surface_cell": {"a": 5.41, "b": 14.83, "gamma": 85.5}}}, "values": {"surface_energy_J_per_m2": null, "ionisation_energy_eV": null, "electron_affinity_eV": null}, "ground_state": {"method": "r²SCAN", "program": "dft", "energy_above_hull_meV_per_atom": 4, "magnetic_order": "none"}, "notes_on_the_results": {"notes": ["More than 3.5 Å below the face, neighbouring atoms move 0.6 Å against each other as the slab relaxes, so it may no longer be a piece of this crystal. So its figures are unreliable, and none is given as a value."], "on_the_method": {"known_error": "None applies, since it gives no value."}}, "run_times": {"this_property": ["The learned potential PET-OMat, first guess at the structure, which DFT may not use (28 atoms): 11 s on 4 vCPUs (Intel Xeon).", "The learned potential PET-OMat, screening and relaxations of candidate slabs, 4 runs: from 3.6 min (at most 128 atoms, 1 face) to 16 min (at most 128 atoms, 14 faces) on 16 vCPUs (AMD EPYC), summing to 33 min.", "r²SCAN relaxation in a fixed cell, 6 runs (6 k-points, cell with vacuum): from 71 s (56 atoms, 11 steps) to 4.5 min (140 atoms, 6 steps) on 16 vCPUs (Intel Xeon), summing to 13 min.", "r²SCAN single point, 10 runs: from 19 s (56 atoms, 24 k-points) to 2.9 min (140 atoms, 8 k-points, cell with vacuum) on 16 vCPUs (Intel Xeon), summing to 10 min.", "r²SCAN single point (28 atoms, 48 k-points): 47 s on 4 vCPUs (Intel Xeon).", "r²SCAN single point with band energies, 2 runs (cell with vacuum): 3.7 min (112 atoms, 12 k-points, bands at 22 k-points) and 6.2 min (140 atoms, 8 k-points, bands at 18 k-points) on 16 vCPUs (Intel Xeon).", "r²SCAN single point with band energies, 2 runs (28 atoms, bands at 1 k-point): 22 s (30 k-points) and 27 s (42 k-points) on 4 vCPUs (Intel Xeon).", "HSE06 single point with band energies (28 atoms, 42 k-points, bands at 2 k-points): 70 s on 16 vCPUs (AMD EPYC).", "HSE06 single point, 2 runs (cell with vacuum): 4.0 min (56 atoms, 6 k-points) and 7.9 min (84 atoms, 3 k-points) on 16 vCPUs (Intel Xeon).", "Together these used 21 vCPU-hours.", "These runs were for 4 cuts of its faces together."]}}